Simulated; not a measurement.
{"formula": "C10H12N2O10Zn2", "space_group": "P2_1/c", "property": "relaxed structure and formation energy", "method": {"name": "r²SCAN+rVV10", "program": "dft", "known_error": "On molecular and organic crystals with hydrogen in our tests, none with a Hubbard U, it put 14 formation energies 0.1 eV per atom below their measured enthalpies, and made volumes 5% too small, on average. Its competing phases and elements may have used any of our builds. Put on one zero, their energies agreed within 0.13 meV per atom in nine of ten, but about one magnetic run in fifty ended in another state."}, "notes": ["The hull is built from a list of measured and predicted phases of these elements, in the same method. Most of those were relaxed by a learned potential and then loosely by DFT, which in a few left the potential's cell as it was.", "The formation energy leaves out zero-point energy, which matters with so much hydrogen.", "An organic compound can lie far above the hull and still keep, since its bonds change only over high barriers.", "The groups are judged by their atoms' distances, and leave out bonds to metals.", "A label such as H1 counts that element's sites, in the structure's order.", "The formation energy is relative to N₂ molecules, H₂ molecules, hcp Zn, graphite and O₂ molecules.", "Our list of phases has no other structure of this formula, so none was compared.", "The gap in r²SCAN+rVV10 is typically 20 to 30% too narrow, by our tests."], "caution": "Some of these results are doubtful; see the notes after them.", "values": {"formation_energy_eV_per_atom": -0.733, "energy_above_hull_meV_per_atom": 145, "cohesive_energy_eV_per_atom": 4.8, "band_gap_eV": 2.99, "gap_is_direct": false, "least_direct_gap_eV": 3.02, "density_g_per_cm3": 2.17, "volume_Å3_per_atom": 9.57, "magnetic_order": "none", "covalent_groups_of_non_metals_per_formula_unit": {"C4H4N2": 1, "C3H2O4": 2, "H2O": 2}, "dimensions_of_bonding": 3, "is_polar": false, "nearest_neighbours_Å": {"H–O": 0.98, "H–C": 1.08, "C–O": 1.25, "N–C": 1.34, "Zn–O": 2.06}, "neighbours": {"N": "2 C at 1.34 Å (117° apart) and 1 Zn at 2.22 Å", "H1, H2, H3 and H4": "1 C at 1.08 to 1.10 Å", "H5 and H6": "1 O at 0.98 to 0.99 Å, facing 1 O at 1.66 to 1.71 Å (O–H···O 159°)", "Zn": "5 O at 2.06 to 2.17 Å and 1 N at 2.22 Å [ZnO₅N octahedron, angles 85 to 100°]", "C1": "2 H at 1.08 and 1.10 Å (110° apart) and 2 C at 1.51 and 1.52 Å (C–C–C 114°)", "C2 and C5": "1 H at 1.08 Å, 1 N at 1.34 Å and 1 C at 1.39 Å (N–C–C 121 to 122°)", "C3 and C4": "2 O at 1.25 to 1.27 Å (124° apart) and 1 C at 1.51 to 1.52 Å", "O1, O2, O3 and O4": "1 C at 1.25 to 1.27 Å and 1 Zn at 2.06 to 2.09 Å (C–O–Zn 126 to 130°)", "O5": "2 H at 0.98 and 0.99 Å (109° apart) and 1 Zn at 2.17 Å"}, "lowest_mixture_of_other_formulas": [{"formula": "(NH4)4(CO3)(HCO3)2·H2O", "space_group": "Fmm2", "share_of_atoms": 0.514, "formation_energy_eV_per_atom": -0.915, "structure_is_from": "the Materials Project"}, {"formula": "C", "share_of_atoms": 0.208}, {"formula": "Zn7(CO3)2(OH)10", "space_group": "C2/c", "share_of_atoms": 0.194, "formation_energy_eV_per_atom": -1.403, "structure_is_from": "the Materials Project"}, {"formula": "ZnCO3", "space_group": "R-3c", "share_of_atoms": 0.083, "formation_energy_eV_per_atom": -1.623, "structure_is_from": "the Materials Project"}], "energy_above_that_mixture_meV_per_atom": 145}, "measured": ["The calculation began from the structure of COD 7204683 (Delgado et al., CrystEngComm, 2003, doi:10.1039/b305356c).", "Measured: volume 10.22 Å³/atom (293 K, diffraction)."], "structure": {"cell": {"a": 6.764, "b": 13.719, "c": 9.846, "beta": 131.08}, "sites": [["N", "4e", 0.1075, 0.0682, 0.4594], ["H", "4e", 0.0219, 0.5336, 0.6025], ["H", "4e", 0.2202, 0.0859, 0.8986], ["H", "4e", 0.2699, 0.6215, 0.2316], ["H", "4e", 0.4636, 0.4982, 0.1583], ["H", "4e", 0.3355, 0.7071, 0.4845], ["H", "4e", 0.4515, 0.2109, 0.7994], ["Zn", "4e", 0.284, 0.1852, 0.4129], ["C", "4e", 0.0659, 0.1014, 0.9034], ["C", "4e", 0.1489, 0.5668, 0.1281], ["C", "4e", 0.1381, 0.6616, 0.7633], ["C", "4e", 0.1992, 0.1552, 0.0788], ["C", "4e", 0.2565, 0.4988, 0.088], ["O", "4e", 0.078, 0.7463, 0.7774], ["O", "4e", 0.2001, 0.1159, 0.1946], ["O", "4e", 0.3101, 0.2357, 0.1032], ["O", "4e", 0.3575, 0.6225, 0.8819], ["O", "4e", 0.4819, 0.1921, 0.9084]], "relaxed_in": "r²SCAN+rVV10", "before_relaxation": {"source": "a measured one from the Crystallography Open Database", "space_group": "P2_1/c", "cell": {"a": 6.946, "b": 14.269, "c": 9.973, "beta": 131.87}, "sites": [["N", "4e", 0.0956, 0.0721, 0.4628], ["H", "4e", 0.0644, 0.5555, 0.5932], ["H", "4e", 0.1498, 0.0843, 0.9035], ["H", "4e", 0.237, 0.625, 0.15], ["H", "4e", 0.41, 0.509, 0.089], ["H", "4e", 0.42, 0.695, 0.507], ["H", "4e", 0.433, 0.203, 0.825], ["Zn", "4e", 0.257, 0.1914, 0.419], ["C", "4e", 0.0248, 0.1086, 0.909], ["C", "4e", 0.1377, 0.5751, 0.0908], ["C", "4e", 0.1694, 0.6676, 0.7563], ["C", "4e", 0.1706, 0.1605, 0.0881], ["C", "4e", 0.2316, 0.504, 0.0548], ["O", "4e", 0.1057, 0.7478, 0.7701], ["O", "4e", 0.1798, 0.1225, 0.2055], ["O", "4e", 0.2807, 0.2361, 0.1092], ["O", "4e", 0.3882, 0.6321, 0.8742], ["O", "4e", 0.446, 0.1893, 0.913]]}}, "notes_on_the_results": {"notes": ["DFT reaches this structure both by itself and after a learned potential has taken the relaxation's first steps. No distortion of lower symmetry was looked for, except any that an order of spins or orbitals brings, so the crystal may be unstable against one.", "Its volume ends 6% smaller than in the measured structure from which it began.", "No moments survive from a start with parallel spins.", "The band gap is indirect, from Γ to a point near k = (0.04, 0, −0.46). The least direct gap lies at Γ. Here k is in the reciprocal axes of the conventional cell."]}, "run_times": {"relaxation_and_ground_state": ["The learned potential PET-MAD, first guess at the structure, which DFT may not use (72 atoms): 36 s on 4 vCPUs (AMD EPYC).", "r²SCAN+rVV10 single point, 3 runs (72 atoms): from 17 s (60 k-points) to 22 s (18 k-points, spin-polarised) on 16 vCPUs (AMD EPYC), summing to 60 s.", "r²SCAN+rVV10 relaxation, 2 runs (72 atoms): 33 s (8 k-points, 14 steps) and 46 s (18 k-points, 15 steps) on 16 vCPUs (AMD EPYC).", "r²SCAN+rVV10 single point with band energies, 3 runs (72 atoms, 18 k-points): from 11 s (bands at 10 k-points) to 28 s (bands at 47 k-points) on 16 vCPUs (AMD EPYC), summing to 56 s.", "Together these used 54 vCPU-minutes."]}}